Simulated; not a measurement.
{"material": "amorphous SiO₂/largely crystalline HfO₂ with an oxide layer of Ho", "family": "dipole layers between amorphous silica and largely crystalline hafnia", "design": {"dopant": "Ho", "codopant": null, "share": 50}, "added_cations_1e14_per_cm2": {"Ho": 7.26}, "method": "Learned potentials made this structure. NEP89 quenched the two films, and PET-MAD relaxed them, and then, with every mass set to 25 u, melted the middle of the stack at 5000 K, held it at 3200 K for 4.5 ps, cooled it to 1400 K in 9 ps and then to 100 K, and relaxed it. r²SCAN in our DFT code at 500 eV (PAW, Γ point, dipole correction) then relaxed it for up to 12 steps, towards 0.12 eV/Å. Atoms tagged 0 stayed where the potentials put them, and those tagged 2 moved as one body. The undoped stacks' and crystalline oxides' values were calculated beforehand in our DFT code, with the same PAW files. A threshold shift is the vacuum step of a blank, which is the same stack with a layer of HfO₂, less this stack's. The learned potential is poor for open 4f shells, so it melted Y in place of Ho, and only the DFT relaxation tells the two apart. There Ho is trivalent, with its 4f electrons held in the core, so their levels are left out of the gap.", "check_against_measurements": "This method missed its check: for six elements, differences between mean shifts were 0.32 V off, where 0.25 was allowed and predicting no change gives 0.44. That supports a large change's direction, and not its size. The other quantities are unchecked. No measured shift was compared for Ho.", "limits": "There is no silicon channel, gate metal or fixed charge, and the layer was put at the interface by hand. The potentials have no explicit long-range electrostatics. PET-MAD's energies favour large dipoles more than r²SCAN's do, so it probably exaggerates differences between layers. The slab's free faces can set its gap. The melt's height is fixed by an assumed volume for each oxide, which the added thickness mostly repeats.", "note": "This is one small glass. Its step scatters from glass to glass by 0.6 to 1.2 V, depending on the layer, so only the mean of many is a prediction. A state's shares are as our DFT code divides it among the atoms, and another division would give other shares.", "caution": "Some of these results are doubtful; see the notes after them.", "zero_of_the_shifts": "The blank only adds HfO₂ to HfO₂, which should shift nothing, yet its vacuum step lies 0.26 ± 0.05 V from that of the stack with no layer, for an unknown cause. So the zero of these shifts is unsure by about that much, and those from the blank were mostly more negative than the measured ones.", "threshold_shift_of_all_cells_V": {"mean": -0.288, "standard_error": 0.065, "cells": 128, "mean_from_the_stack_with_no_layer": -0.023}, "r2SCAN": {"vacuum_step_hafnia_less_silica_eV": 0.962, "slab_gap_eV": 2.375, "highest_filled_state_shares": {"Si": 0.0, "O": 0.95, "Hf": 0.05, "Ho": 0.0}, "lowest_empty_state_shares": {"Si": 0.38, "O": 0.6, "Hf": 0.0, "Ho": 0.02}, "threshold_shift_V": -2.123, "largest_force_left_eV_per_angstrom": 0.075, "dopants": {"Ho": {"effective_coordination_number": 5.01, "oxygen_bond_angstrom": 2.247, "share_of_its_oxygens_on_Si": 0.62, "share_of_its_oxygens_on_Hf": 0.45}}, "Si_O_Si_bridges": 39, "oxygens_on_one_Si": 17, "O_O_bonds": 0}, "structure_from_the_learned_potentials": {"cell_angstrom": [10.5, 10.5, 30.0], "elements": "Si Si O O Si O Si O Si Si O O O O O O Si O O Si O O Si O O O O O Si O O O O Si O O Si Si O O Si O Si Si O O Si Si O O O O O O Si O O O O O O O Si O O Si O Si Si O O Si O O O O O O Hf O Hf O O O Hf O O O O O O O Hf O O Hf O O O Hf O Hf Hf Hf Hf O Hf O Hf Hf O Hf O O O O O Hf O O Hf Hf O O Hf Hf O O O O O O O O O Hf Hf O O O Hf O Hf Hf O O Ho O Ho O O O Ho O Ho O O O O Ho Ho Ho O Ho", "tags": "01010000111000011101111001001111111001100001110001010110001110011110111022211112211121111122122211112122122121122121211221212111121112221121111211111111111111111111", "positions_angstrom": [[4.026, 0.804, 6.409], [7.584, 3.854, 12.249], [7.85, 9.579, 5.563], [8.184, 2.327, 20.356], [6.425, 9.243, 6.32], [7.815, 1.216, 8.777], [9.622, 6.257, 6.238], [5.628, 2.714, 9.056], [5.566, 7.397, 14.977], [2.476, 2.689, 10.968], [0.671, 5.822, 11.916], [0.784, 2.546, 5.718], [5.471, 4.987, 5.769], [0.204, 5.222, 5.538], [9.85, 6.064, 7.857], [7.768, 6.642, 10.436], [6.948, 2.008, 9.925], [1.608, 10.162, 9.912], [6.724, 6.075, 7.83], [6.8, 6.038, 9.42], [10.117, 4.473, 9.872], [3.585, 3.91, 10.614], [10.487, 4.45, 11.451], [9.876, 7.841, 5.891], [8.093, 5.905, 5.728], [7.54, 0.781, 15.098], [2.8, 4.302, 5.657], [1.184, 4.244, 7.731], [6.34, 3.682, 17.221], [7.07, 0.873, 11.141], [1.523, 6.25, 9.499], [2.36, 2.029, 9.509], [7.467, 2.628, 13.26], [4.659, 4.001, 9.353], [5.489, 5.292, 9.953], [3.598, 0.368, 7.942], [8.024, 10.09, 8.686], [1.471, 6.933, 11.014], [5.043, 7.271, 13.42], [4.524, 2.376, 6.253], [1.084, 0.961, 6.021], [5.212, 10.276, 5.936], [9.383, 9.387, 6.133], [8.186, 10.154, 11.453], [9.13, 4.449, 12.343], [3.113, 1.796, 12.126], [1.238, 4.073, 6.119], [2.177, 0.593, 8.731], [4.113, 4.438, 7.91], [2.22, 2.39, 14.786], [6.049, 7.687, 5.922], [0.451, 8.192, 10.962], [2.629, 0.649, 5.54], [8.155, 9.327, 10.066], [7.814, 2.384, 14.852], [6.734, 9.429, 7.923], [9.28, 9.691, 7.738], [1.032, 0.646, 7.609], [7.477, 3.348, 10.674], [1.095, 3.27, 11.586], [7.822, 9.199, 12.686], [10.432, 10.447, 5.44], [4.257, 4.004, 6.352], [9.312, 2.728, 15.198], [6.618, 5.089, 12.569], [0.78, 9.757, 11.289], [9.81, 0.055, 11.585], [0.467, 5.274, 8.751], [3.415, 2.062, 13.737], [2.89, 5.323, 18.98], [4.166, 0.71, 14.24], [6.55, 6.152, 6.236], [5.497, 9.791, 23.748], [7.962, 8.372, 22.406], [2.947, 9.915, 23.862], [1.792, 6.644, 17.04], [1.472, 3.922, 17.012], [0.161, 1.151, 21.86], [2.792, 1.134, 19.535], [10.47, 9.943, 23.905], [9.798, 1.368, 23.552], [9.944, 7.64, 13.846], [0.158, 8.262, 21.835], [4.171, 2.742, 20.012], [9.565, 4.706, 23.419], [8.278, 6.409, 20.738], [8.514, 8.721, 16.247], [1.674, 10.158, 20.19], [7.736, 8.013, 18.753], [3.809, 8.637, 18.044], [3.058, 6.572, 23.789], [7.986, 4.52, 22.235], [6.06, 1.735, 19.845], [0.562, 3.031, 23.698], [8.431, 6.398, 23.88], [6.718, 9.976, 22.179], [2.378, 5.58, 14.223], [2.232, 0.936, 17.656], [5.308, 5.187, 21.717], [3.773, 6.724, 17.701], [5.526, 1.316, 21.943], [5.624, 8.863, 19.264], [4.201, 8.255, 23.3], [1.891, 3.027, 22.173], [8.557, 9.818, 18.012], [2.714, 8.282, 21.886], [1.603, 9.978, 22.255], [10.015, 3.681, 19.079], [4.253, 1.068, 23.553], [9.957, 1.564, 19.871], [0.924, 6.608, 20.118], [9.624, 8.047, 23.457], [0.371, 6.458, 23.761], [5.448, 8.381, 21.478], [2.792, 4.82, 21.945], [0.275, 4.694, 21.869], [5.779, 1.759, 24.56], [4.59, 4.709, 19.862], [10.284, 8.515, 18.074], [8.649, 2.978, 24.261], [6.927, 6.347, 22.362], [0.867, 5.205, 18.466], [8.037, 0.888, 22.831], [5.2, 6.676, 19.152], [4.321, 4.956, 23.454], [8.346, 4.571, 19.738], [7.109, 6.859, 15.052], [6.274, 2.133, 17.826], [6.422, 3.898, 19.748], [3.478, 3.032, 23.623], [4.609, 0.235, 19.448], [9.469, 6.072, 18.584], [2.113, 8.409, 15.122], [5.55, 6.784, 23.736], [2.731, 1.164, 22.031], [1.685, 6.482, 22.191], [0.964, 6.771, 14.985], [6.49, 9.893, 17.693], [6.01, 4.311, 24.24], [1.425, 2.535, 20.181], [8.39, 6.777, 16.934], [7.481, 4.805, 17.629], [9.705, 7.792, 19.92], [6.839, 2.825, 23.321], [4.625, 6.42, 15.894], [5.215, 8.949, 15.255], [5.632, 0.445, 16.078], [6.614, 3.229, 15.641], [3.428, 9.102, 13.599], [9.894, 6.021, 15.992], [2.908, 7.147, 11.684], [9.387, 9.957, 19.936], [9.323, 9.714, 14.539], [4.827, 4.29, 17.454], [0.509, 2.019, 16.356], [6.869, 10.322, 20.211], [1.698, 9.91, 12.565], [0.356, 10.421, 15.76], [9.563, 1.125, 17.945], [4.146, 5.458, 12.656], [1.621, 9.329, 17.209], [8.064, 6.936, 12.908], [4.238, 3.488, 13.767], [3.176, 4.203, 15.746]]}, "structure_after_r2SCAN": {"cell_angstrom": [10.5, 10.5, 30.0], "elements": "Si Si O O Si O Si O Si Si O O O O O O Si O O Si O O Si O O O O O Si O O O O Si O O Si Si O O Si O Si Si O O Si Si O O O O O O Si O O O O O O O Si O O Si O Si Si O O Si O O O O O O Hf O Hf O O O Hf O O O O O O O Hf O O Hf O O O Hf O Hf Hf Hf Hf O Hf O Hf Hf O Hf O O O O O Hf O O Hf Hf O O Hf Hf O O O O O O O O O Hf Hf O O O Hf O Hf Hf O O Ho O Ho O O O Ho O Ho O O O O Ho Ho Ho O Ho", "tags": "01010000111000011101111001001111111001100001110001010110001110011110111022211112211121111122122211112122122121122121211221212111121112221121111211111111111111111111", "positions_angstrom": [[4.026, 0.804, 6.409], [7.7, 3.863, 12.165], [7.85, 9.579, 5.563], [8.443, 2.213, 20.075], [6.425, 9.243, 6.32], [7.815, 1.216, 8.777], [9.622, 6.257, 6.238], [5.628, 2.714, 9.056], [5.708, 7.35, 14.778], [2.505, 2.666, 10.928], [0.875, 5.77, 11.854], [0.784, 2.546, 5.718], [5.471, 4.987, 5.769], [0.204, 5.222, 5.538], [9.85, 6.064, 7.857], [7.829, 6.629, 10.406], [6.964, 2.006, 9.925], [1.655, 10.153, 9.908], [6.724, 6.075, 7.83], [6.819, 6.042, 9.423], [10.178, 4.451, 9.878], [3.574, 3.92, 10.576], [10.594, 4.437, 11.447], [9.876, 7.841, 5.891], [8.093, 5.905, 5.728], [7.857, 0.689, 14.864], [2.8, 4.302, 5.657], [1.184, 4.244, 7.731], [6.623, 3.571, 16.952], [7.072, 0.852, 11.12], [1.567, 6.252, 9.418], [2.338, 2.052, 9.452], [7.745, 2.548, 13.051], [4.668, 4.004, 9.349], [5.501, 5.297, 9.951], [3.598, 0.368, 7.942], [8.024, 10.09, 8.686], [1.587, 6.926, 10.935], [5.195, 7.274, 13.214], [4.524, 2.376, 6.253], [1.084, 0.961, 6.021], [5.212, 10.276, 5.936], [9.383, 9.387, 6.133], [8.203, 10.133, 11.446], [9.216, 4.546, 12.286], [3.23, 1.717, 11.976], [1.238, 4.073, 6.119], [2.177, 0.593, 8.731], [4.113, 4.438, 7.91], [2.483, 2.305, 14.626], [6.049, 7.687, 5.922], [0.527, 8.152, 10.887], [2.629, 0.649, 5.54], [8.162, 9.317, 10.052], [8.14, 2.289, 14.629], [6.734, 9.429, 7.923], [9.28, 9.691, 7.738], [1.032, 0.646, 7.609], [7.559, 3.36, 10.584], [1.125, 3.192, 11.591], [7.889, 9.135, 12.646], [10.432, 10.447, 5.44], [4.257, 4.004, 6.352], [9.651, 2.623, 14.909], [6.71, 5.056, 12.509], [0.821, 9.71, 11.273], [9.845, 0.004, 11.56], [0.467, 5.274, 8.751], [3.655, 1.997, 13.563], [3.169, 5.212, 18.707], [4.428, 0.641, 14.008], [6.55, 6.152, 6.236], [5.788, 9.69, 23.434], [8.254, 8.271, 22.091], [3.239, 9.813, 23.547], [1.981, 6.485, 16.783], [1.728, 3.805, 16.785], [0.456, 1.058, 21.547], [3.084, 1.041, 19.247], [10.762, 9.841, 23.59], [10.09, 1.267, 23.237], [10.163, 7.618, 13.61], [0.451, 8.158, 21.528], [4.445, 2.643, 19.73], [9.857, 4.604, 23.104], [8.552, 6.303, 20.421], [8.804, 8.646, 15.959], [1.957, 10.054, 19.866], [8.012, 7.904, 18.462], [3.994, 8.56, 17.808], [3.35, 6.471, 23.475], [8.278, 4.419, 21.92], [6.343, 1.632, 19.56], [0.854, 2.93, 23.384], [8.723, 6.296, 23.565], [7.01, 9.875, 21.864], [2.593, 5.48, 14.013], [2.505, 0.85, 17.382], [5.61, 5.076, 21.401], [3.957, 6.669, 17.457], [5.818, 1.214, 21.628], [5.88, 8.766, 18.966], [4.493, 8.153, 22.985], [2.183, 2.926, 21.858], [8.813, 9.725, 17.74], [3.006, 8.18, 21.571], [1.895, 9.876, 21.941], [10.253, 3.539, 18.801], [4.545, 0.967, 23.238], [10.229, 1.466, 19.588], [1.225, 6.529, 19.817], [9.915, 7.946, 23.142], [0.663, 6.356, 23.446], [5.727, 8.297, 21.148], [3.084, 4.718, 21.63], [0.558, 4.592, 21.542], [6.071, 1.657, 24.246], [4.871, 4.597, 19.561], [10.522, 8.39, 17.767], [8.941, 2.876, 23.946], [7.219, 6.245, 22.047], [1.144, 5.036, 18.275], [8.329, 0.786, 22.516], [5.457, 6.584, 18.811], [4.613, 4.854, 23.139], [8.609, 4.454, 19.46], [7.254, 6.833, 14.875], [6.572, 2.005, 17.525], [6.692, 3.782, 19.427], [3.769, 2.931, 23.308], [4.896, 0.145, 19.128], [9.769, 5.95, 18.291], [2.344, 8.309, 14.942], [5.842, 6.683, 23.422], [3.023, 1.062, 21.716], [1.976, 6.38, 21.877], [1.172, 6.678, 14.773], [6.741, 9.754, 17.372], [6.301, 4.209, 23.926], [1.706, 2.458, 19.857], [8.646, 6.704, 16.7], [7.749, 4.708, 17.363], [9.988, 7.688, 19.635], [7.13, 2.724, 23.006], [4.777, 6.32, 15.641], [5.34, 8.889, 15.085], [5.941, 0.37, 15.805], [6.95, 3.151, 15.382], [3.592, 9.071, 13.447], [10.046, 5.91, 15.627], [3.039, 7.175, 11.548], [9.678, 9.84, 19.646], [9.652, 9.666, 14.306], [5.096, 4.132, 17.149], [0.793, 1.919, 16.138], [7.166, 10.216, 19.876], [1.721, 9.862, 12.557], [0.653, 10.336, 15.552], [9.833, 1.021, 17.666], [4.291, 5.445, 12.54], [1.855, 9.265, 17.007], [8.228, 6.908, 12.849], [4.455, 3.428, 13.554], [3.413, 4.135, 15.558]]}, "notes_on_the_results": {"known_limit": "Where our DFT code holds a lanthanide's 4f shell in the core, it uses pslibrary's PAW files with an added f projector. That projector was set by agreement with VASP, so a repeat in VASP isn't wholly independent. "}, "run_times": ["melt and quench of 2 cells with the learned potential PET-MAD, 64 runs (164 atoms): 2,412 to 5,199 s each on 4 vCPUs (AMD EPYC, Intel Xeon).", "r²SCAN relaxation in our DFT code, 128 runs (164 atoms): 117 to 1,041 s each on 16 vCPUs (AMD EPYC, Intel Xeon).", "HSE06 single point in our DFT code, 4 runs (164 atoms): 493 to 879 s each on 16 vCPUs (AMD EPYC, Intel Xeon)."]}